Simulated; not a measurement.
{"formula": "Mg6Bi2PN", "space_group": "Fm-3m", "property": "Seebeck coefficient against doping and temperature", "of": {"carriers": "electrons"}, "method": {"name": "Boltzmann equation at a constant relaxation time, on HSE06's bands with spin–orbit coupling, as our own script fitted them to its levels and r²SCAN's", "program": "The DFT code and BoltzTraP2 26.3.1", "known_error": "In our tests on 16 doped crystals with gaps under 1 eV in r²SCAN, it missed 66 measured coefficients by 20 μV/K in the median, and nine in ten by under 70."}, "notes": ["BoltzTraP2 interpolated the bands from 65 k-points that symmetry leaves distinct, and misses further points near the edges by about 2 meV.", "The undoped values hang on the gap, and the coefficient above all on the assumption that electrons and holes have the same relaxation time. At 300 and 600 K they hold only for a perfect crystal, since a real one's defects can outnumber so few carriers. At 300 K the coefficient can be tens of μV/K off, since the sums count no state over 18 kT from the Fermi level.", "Each mass is that of one parabolic band with as many electrons and the same conductivity or Seebeck coefficient. Those are of the electrons alone, and count the undoped crystal's own among them.", "While one sign of carrier conducts, the coefficient depends on how the relaxation time changes with energy, and not on its length. The second set of values has scattering in proportion to the density of states, which in doped crystals missed measurements by more, nearly always falling short, and sometimes had the wrong sign.", "Doping only moves the Fermi level in the static crystal's bands, which is crude at 10²¹ per cm³. Phonon drag and polarons are left out, and whether the crystal can be so doped or so heated isn't calculated.", "The remaining notes are on the crystal's structure and ground state.", "The ground state's two gaps alone don't show whether spin–orbit coupling has inverted the bands.", "Without spin–orbit coupling, the gap in r²SCAN of a compound of Pb, Bi or Po can be far wider than the real one, as it is in PbTe and Bi₂Te₃.", "With spin–orbit coupling a gap in r²SCAN is usually too narrow, unless the bands are inverted, so it needn't be nearer the real one than the gap without."], "caution": "Some of these results are doubtful; see the notes after them.", "values": {"net_doping_per_cm3": [1e+18, 1e+19, 1e+20, 1e+21], "seebeck_coefficient_microvolt_per_K": {"300 K": [-340, -205, -76, null], "600 K": [-493, -306, -143, null], "900 K": [-347, -369, -196, null]}, "seebeck_coefficient_with_scattering_by_density_of_states_microvolt_per_K": {"300 K": [-122, -25, -43, null], "600 K": [-297, -133, -70, null], "900 K": [-279, -218, -100, null]}, "conductivity_over_relaxation_time_1e18_per_ohm_m_s": {"300 K": [0.17, 1.4, 12, null], "600 K": [0.13, 1.3, 12, null], "900 K": [0.2, 1.2, 11, null]}, "undoped_seebeck_coefficient_microvolt_per_K": {"300 K": -160, "600 K": -100, "900 K": -120}, "undoped_seebeck_coefficient_with_scattering_by_density_of_states_microvolt_per_K": {"300 K": -857, "600 K": -294, "900 K": -166}, "undoped_conductivity_over_relaxation_time_1e18_per_ohm_m_s": {"300 K": 6.7e-06, "600 K": 0.0097, "900 K": 0.15}, "undoped_carriers_of_each_sign_per_cm3": {"300 K": 21000000000000.0, "600 K": 4.1e+16, "900 K": 7.6e+17}, "fermi_level_above_the_conduction_band_bottom_eV": {"300 K": [0.0, 0.07, 0.19, null], "600 K": [-0.11, 0.01, 0.17, null], "900 K": [-0.23, -0.07, 0.14, null]}, "conductivity_mass_in_electron_masses": {"300 K": [0.17, 0.2, 0.23, null], "600 K": [0.21, 0.22, 0.24, null], "900 K": [0.24, 0.24, 0.25, null]}, "seebeck_mass_in_electron_masses": {"300 K": [0.3, 0.47, 0.57, null], "600 K": [0.51, 0.54, 0.61, null], "900 K": [0.6, 0.61, 0.67, null]}, "highest_power_factor_over_relaxation_time_1e10_W_per_m_K2_s": {"300 K": 7.7, "600 K": 27, "900 K": 54}, "doping_at_that_power_factor_per_cm3": {"300 K": 4e+19, "600 K": 5e+20, "900 K": 5e+20}, "seebeck_coefficient_at_that_power_factor_microvolt_per_K": {"300 K": -122, "600 K": -72, "900 K": -102}, "with_a_coefficient_of_at_least_100_microvolt_per_K": {"highest_power_factor_over_relaxation_time_1e10_W_per_m_K2_s": {"600 K": 26}, "doping_at_that_power_factor_per_cm3": {"600 K": 2e+20}, "seebeck_coefficient_at_that_power_factor_microvolt_per_K": {"600 K": -101}}, "gap_of_these_bands_eV": 0.61}, "structure": {"cell": {"a": 9.273}, "sites": [["Mg", "24e", 0.27, 0, 0], ["Bi", "8c", 0.25, 0.25, 0.25], ["P", "4a", 0, 0, 0], ["N", "4b", 0.5, 0.5, 0.5]], "relaxed_in": "r²SCAN", "starting_structure": "a calculated one from the Materials Project"}, "ground_state": {"method": "r²SCAN", "program": "dft", "energy_above_hull_meV_per_atom": 35, "magnetic_order": "none"}, "notes_on_the_results": {"notes": ["The bands are r²SCAN's, corrected by a fit to HSE06's own levels at 48 k-points. Near the edges the fit misses a point that is left out of it by about 1 meV, on average.", "The bands have a gap of 0.61 eV, against a gap of 0.55 eV in r²SCAN with spin–orbit coupling. HSE06 was made self-consistent on a thin k-mesh, which can widen a narrow gap by about 0.05 eV.", "Within 0.3 eV of their bottom, the conduction bands have minima at Γ (one valley), at Γ (one valley, shared by 2 bands, 0.07 eV higher) and at X (3 valleys, 0.26 eV higher). Valleys with a barrier of under 15 meV between them count as one.", "The undoped crystal's own electrons and holes change the coefficient by 10 μV/K or more up to 10¹⁸ per cm³ at 900 K, and the second set's often at heavier doping and lower temperature too. Those values hang on the gap, and on giving electrons and holes the same relaxation time.", "A null Seebeck coefficient at one doping is where the Fermi level would lie over 0.5 eV beyond the gap, which wasn't calculated.", "The highest power factor is sought among the dopings of 10¹⁷ to 10²¹ per cm³ that give the coefficient the carriers' own sign, and leave the Fermi level within 0.5 eV of the gap. At 600 K its coefficient is under 100 μV/K in size, so the carriers' own conduction of heat would leave a poor thermoelectric."]}, "run_times": {"this_property": ["r²SCAN+SOC single point with band energies, 4 runs (10 atoms, 5×5×5 k-mesh): from 8 s (bands at 16 k-points) to 12 s (bands at 34 k-points) on 16 vCPUs (Intel Xeon), summing to 40 s.", "r²SCAN+SOC single point with band energies, 2 runs (10 atoms, 5×5×5 k-mesh): 14 s (bands at 3 k-points) and 25 s (bands at 4 k-points) on 4 vCPUs (Intel Xeon).", "Gaussian-process model of a hybrid's correction to the bands, 3 runs: 1 s each on 4 vCPUs (AMD EPYC), summing to 3 s.", "HSE06+SOC single point with band energies, 2 runs (10 atoms, 16 k-points, light settings): 84 s (bands at 25 k-points) and 2.1 min (bands at 20 k-points) on 16 vCPUs (Intel Xeon).", "BoltzTraP2, band interpolation and Boltzmann transport (10 atoms, 6 bands, 65 irreducible k-points): 5 s on 4 vCPUs (AMD EPYC).", "BoltzTraP2, band interpolation and search for valleys (10 atoms, 6 bands, 65 irreducible k-points): 7 s on 4 vCPUs (AMD EPYC).", "Together these used 70 vCPU-minutes."]}}